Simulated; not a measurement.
{"material": "amorphous In₆₄Zn₃₆ oxide", "family": "amorphous oxide semiconductors", "design": {"base": "In", "second": "Zn", "second_percent": 36, "third": null, "third_percent": 0, "fourth": null, "fourth_percent": 0}, "nominal_atomic_percent": {"In": 27.59, "O": 56.9, "Zn": 15.52}, "method": "One cell of this glass, which learned potentials quenched from the melt and DFT then relaxed. One cell's values scatter about the glass's. Springs kept the hot anions from pairing. So fast a quench leaves more disorder than a real glass has, and the composition may really crystallise or unmix. VASP then calculated the cells in r²SCAN+rVV10 at one k-point, without spin. A cell counts as relaxed if no force is over 0.15 eV/Å. A learned potential proposes how the ions follow a strain or a field, and directions in which it slides are pinned. That can leave one cell's modulus a fifth too high. The moduli are Voigt's averages, an upper bound. Neighbours are counted within 1.32 times the cation's usual distance to its three nearest anions, and their means are over the cations. The mean bond length averages each kind of bond's median. The formation energy is from the elements' crystals and molecules, whose runs had their own cutoff and k-meshes, with no correction. The electrons' responses are plain r²SCAN's. ε∞ is from our DFT code, by perturbation theory on a 3×3×3 mesh, with the cells as VASP had relaxed them. The ions' part of κ is VASP's, with Born charges from a finite field at one k-point. The spectrum is VASP's, of independent electrons on a 3×3×3 mesh, with the empty bands raised by HSE06's shift. Tauc's line is fitted where α is 30,000 to 200,000 per cm, and no gap is given where it ends well below the cells' lowest transitions. The index is at 633 nm, from our DFT code's ε∞, with that spectrum's dispersion.", "check_against_measurements": {"summary": "Against measurements on dense films and bulk glasses of oxides and oxynitrides, this method's mean error, and its root-mean-square error in a change, were: density 1% low and 5% (45 cases); Young's modulus 18% low and 21% (29 cases); index 1% high and 3% (34 cases); dielectric constant κ 3% low and 37% (76 cases); Tauc gap 13% low and 23% (31 cases, and 1 with no value). Over amorphous materials of all sorts, they were 1% high and 2% for 50 bond lengths, and 1% high and 13% for 53 coordination numbers. No formation energy or thermal conductivity was compared. Those cases had ε∞ from VASP's finite field at one k-point, so the index and κ with our DFT code's ε∞ haven't been compared with measurements.", "properties": {"density": {"bar": "met", "least_change_taken_as_resolved": "12%"}, "Young's modulus": {"bar": "missed, with an error in a change of 21% (23% among films), against a bar of 11% and 64% for predicting no change", "least_change_taken_as_resolved": "26%"}, "refractive index": {"bar": "missed, with an error in a change of 4.1% among films, against a bar of 3.5% and 19% for predicting no change", "least_change_taken_as_resolved": "7%"}, "dielectric constant κ": {"bar": "missed, with an error in a change of 37% (45% among films), against a bar of 15% and 90% for predicting no change", "least_change_taken_as_resolved": "57%"}, "mean bond length": {"bar": "missed, with an error in a change of 2.7% among films, against a bar of 2% and 22% for predicting no change", "least_change_taken_as_resolved": "4%"}, "mean coordination number": {"bar": "missed, with an error in a change of 13% (15% among films), against a bar of 10% and 69% for predicting no change", "least_change_taken_as_resolved": "17%"}}}, "atoms_in_the_cell": {"In": 28, "O": 58, "Zn": 16}, "density_g_per_cm3": 6.465, "youngs_modulus_gpa": 94.741, "mean_coordination": 5.091, "mean_bond_length_angstrom": 2.107, "formation_energy_ev_per_atom": -1.682, "static_dielectric_constant": 15.1, "refractive_index": 2.232, "bulk_modulus_gpa": 112.471, "shear_modulus_gpa": 34.841, "electronic_dielectric_constant": 4.584, "hse06_gap_between_levels_at_gamma_ev": 1.836, "failures": [], "structure_from_the_learned_potential": {"cubic_cell_side_angstrom": 11.038, "positions_angstrom": {"In": [[5.392, 5.904, 5.639], [7.32, 6.774, 0.095], [10.419, 10.23, 8.264], [9.056, 7.886, 5.637], [7.174, 10.407, 10.803], [1.696, 4.043, 9.244], [7.27, 6.085, 3.083], [9.197, 9.509, 2.62], [10.383, 4.996, 4.907], [5.604, 0.108, 7.742], [7.437, 3.326, 6.034], [3.878, 3.426, 6.975], [9.881, 0.936, 0.359], [6.818, 8.184, 8.299], [0.642, 1.537, 3.249], [9.988, 7.959, 10.934], [6.84, 3.133, 0.632], [8.404, 1.876, 8.836], [2.593, 4.235, 4.033], [1.961, 0.481, 10.606], [4.163, 5.35, 0.57], [0.094, 2.275, 6.509], [4.26, 9.176, 0.228], [3.415, 8.536, 6.655], [9.154, 5.347, 8.339], [1.378, 9.201, 1.929], [3.318, 0.364, 4.66], [8.298, 0.076, 5.739]], "O": [[5.899, 4.347, 7.052], [9.666, 1.054, 7.192], [6.008, 9.583, 1.372], [6.711, 1.429, 10.266], [2.438, 2.617, 2.813], [5.755, 7.298, 3.984], [1.386, 0.643, 5.764], [5.112, 7.403, 7.106], [1.144, 0.146, 8.73], [10.994, 8.713, 3.608], [1.789, 10.801, 3.324], [9.383, 3.973, 6.561], [10.939, 6.77, 6.003], [3.832, 10.534, 6.612], [6.082, 2.069, 2.23], [5.563, 9.699, 9.407], [8.809, 6.199, 4.396], [9.926, 0.468, 3.808], [8.352, 7.582, 1.798], [3.453, 5.111, 5.648], [0.373, 3.188, 4.645], [0.925, 5.617, 3.575], [8.015, 8.509, 10.15], [3.374, 8.631, 2.083], [8.232, 6.93, 7.323], [10.191, 2.544, 9.945], [3.744, 7.156, 10.63], [9.217, 5.915, 10.546], [2.561, 2.411, 10.267], [5.138, 3.749, 10.639], [2.419, 7.617, 8.196], [0.793, 7.369, 0.741], [7.96, 9.355, 4.327], [7.537, 1.769, 4.615], [0.701, 1.401, 1.111], [9.023, 11.01, 9.685], [6.409, 5.33, 1.325], [7.12, 9.868, 7.034], [0.181, 5.272, 8.571], [10.018, 9.637, 6.264], [2.174, 9.547, 10.928], [6.467, 4.47, 4.396], [6.139, 6.448, 9.455], [2.009, 4.758, 0.286], [2.773, 8.041, 4.818], [3.448, 5.589, 2.529], [7.057, 1.595, 7.229], [4.057, 2.367, 5.086], [10.517, 9.783, 0.956], [4.229, 1.621, 8.186], [4.053, 0.417, 0.321], [8.815, 2.943, 1.376], [1.807, 2.881, 7.439], [5.088, 10.836, 3.781], [3.602, 4.746, 8.631], [8.286, 0.125, 1.511], [10.898, 8.318, 9.058], [7.863, 3.921, 9.274]], "Zn": [[8.176, 1.583, 2.822], [5.62, 2.575, 3.99], [5.085, 0.4, 1.945], [4.568, 1.896, 10.121], [2.462, 0.821, 7.539], [2.106, 2.966, 1.012], [5.978, 4.535, 8.989], [1.041, 7.366, 4.524], [0.623, 6.979, 7.773], [4.121, 6.589, 8.757], [1.434, 5.912, 1.738], [1.795, 7.862, 10.087], [9.548, 4.054, 10.923], [6.115, 9.235, 3.472], [3.862, 7.348, 3.337], [0.274, 10.28, 4.843]]}}, "structure_relaxed_by_dft": {"cubic_cell_side_angstrom": 11.005, "positions_angstrom": {"In": [[5.388, 5.905, 5.622], [7.263, 6.81, 0.102], [10.372, 10.178, 8.254], [9.051, 7.839, 5.592], [7.159, 10.391, 10.762], [1.615, 3.987, 9.251], [7.256, 6.064, 3.062], [9.182, 9.497, 2.624], [10.353, 4.939, 4.92], [5.614, 0.149, 7.703], [7.407, 3.332, 6.01], [3.841, 3.452, 6.984], [9.836, 0.992, 0.371], [6.793, 8.181, 8.251], [0.616, 1.489, 3.261], [9.955, 7.943, 10.927], [6.836, 3.174, 0.587], [8.403, 1.9, 8.797], [2.631, 4.194, 4.022], [1.93, 0.464, 10.577], [4.101, 5.318, 0.537], [0.089, 2.234, 6.503], [4.248, 9.15, 0.21], [3.412, 8.544, 6.609], [9.105, 5.356, 8.338], [1.38, 9.152, 1.927], [3.317, 0.394, 4.625], [8.331, 0.057, 5.665]], "O": [[5.871, 4.361, 7.039], [9.621, 1.021, 7.169], [6.011, 9.511, 1.348], [6.7, 1.433, 10.234], [2.452, 2.548, 2.844], [5.748, 7.28, 3.967], [1.397, 0.629, 5.747], [5.097, 7.41, 7.069], [1.127, 0.148, 8.69], [10.956, 8.635, 3.597], [1.784, 10.738, 3.318], [9.342, 3.952, 6.592], [10.913, 6.711, 5.986], [3.862, 10.528, 6.564], [6.062, 2.11, 2.193], [5.536, 9.683, 9.355], [8.791, 6.138, 4.375], [9.887, 0.389, 3.854], [8.343, 7.574, 1.796], [3.442, 5.125, 5.636], [0.295, 3.112, 4.618], [0.935, 5.537, 3.588], [8.001, 8.514, 10.093], [3.38, 8.599, 2.064], [8.188, 6.907, 7.276], [10.225, 2.591, 9.893], [3.724, 7.134, 10.585], [9.167, 5.937, 10.526], [2.54, 2.383, 10.247], [5.102, 3.74, 10.597], [2.412, 7.635, 8.146], [0.787, 7.338, 0.757], [7.929, 9.297, 4.319], [7.513, 1.76, 4.602], [0.687, 1.401, 1.134], [9.012, 0.01, 9.675], [6.399, 5.316, 1.307], [7.144, 9.881, 7.019], [0.159, 5.272, 8.579], [10.03, 9.562, 6.257], [2.163, 9.507, 10.889], [6.444, 4.458, 4.374], [6.127, 6.446, 9.413], [1.958, 4.711, 0.31], [2.769, 8.044, 4.776], [3.462, 5.528, 2.52], [7.023, 1.658, 7.234], [4.044, 2.391, 5.086], [10.498, 9.774, 0.958], [4.214, 1.639, 8.156], [4.044, 0.401, 0.317], [8.808, 2.923, 1.345], [1.783, 2.887, 7.416], [5.087, 10.829, 3.748], [3.526, 4.749, 8.641], [8.254, 0.127, 1.519], [10.868, 8.28, 9.049], [7.836, 3.916, 9.32]], "Zn": [[8.075, 1.593, 2.792], [5.596, 2.594, 3.964], [5.089, 0.418, 1.918], [4.553, 1.885, 10.091], [2.475, 0.809, 7.518], [2.107, 2.919, 1.043], [5.957, 4.533, 8.965], [1.063, 7.298, 4.509], [0.636, 6.952, 7.743], [4.097, 6.579, 8.702], [1.381, 5.863, 1.751], [1.779, 7.821, 10.044], [9.56, 4.091, 10.893], [6.098, 9.209, 3.435], [3.859, 7.299, 3.304], [0.338, 10.174, 4.857]]}}, "run_times": ["r²SCAN response to a field in our DFT code, 4 runs (100 to 102 atoms): 30 to 31 s each on one H100."]}